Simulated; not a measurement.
{"material": "amorphous AlN", "defect": "interstitial C", "method": "These results are calculated by density functional theory, in the hybrid HSE06 unless a key names another functional. The film is modelled by 6 periodic cells, with no surface, which were chosen from 12 for a low energy and a wide gap. First the learned potential PET-MAD-S 1.6 quenched them from the melt at about 100 K/ps, with springs to keep hot anions from pairing. r²SCAN then aged each by keeping whichever of over 100 local disturbances lowered it, and r²SCAN+rVV10 relaxed it to zero stress. Plain r²SCAN then relaxed its atoms once more. Each site is a random hollow of a cell. The film only relaxes about the defect, and isn't melted or annealed with it, so an impurity that was there during growth may be bonded otherwise. The search can move the defect by a bond or more, and to another place at each charge. Our plane-wave PAW DFT code relaxed each charge at fixed volume and spin, first in r²SCAN (500 eV) from distorted starts and from the neighbouring charges' structures, and then in HSE06 (450 eV) from the best of those, at the k-point (¼, ¼, ¼), with Γ too for the band edges. Spin–orbit coupling and zero-point motion are left out. Charged cells have Kumagai and Oba's correction, and vertical levels that of Gake et al., both in our own code, with the film's dielectric constants from perturbation theory in r²SCAN, at Γ in one to three of its cells.", "known_error": "In our tests, mostly on vacancies, H and main-group guests in oxides and nitrides, a site's thermodynamic level in HSE06 moved by 0.05 eV in VASP at the same structures (root mean square), by 0.2 in a cell four times as large, and by 0.2 with 60% more starts, which moved a mean of six sites by 0.1. Most hardly moved, and a few by 1 eV or more. Those starts moved HSE06's vertical levels by 0.4 eV, and formation energies in both HSE06 and r²SCAN by 0.2, apart from two sites in Si₃N₄. Where we compared them, HSE06's gaps of such cells lay from about 1.5 eV under measured ones (SiO₂ and AlN) to about 1 over (Nb₂O₅), so whether a level near an edge is in a real film's gap isn't settled.", "check_against_measurements": "We found no measured level of an identified defect in an amorphous nitride. In HSE06, eleven vertical levels in amorphous oxides were 0.9 eV from measured absorption, photoemission and detrapping energies (root mean square), which misses our bar of 0.6, though an absorption also has the attraction that these leave out. The error in a change was 1.2 eV, against 2.1 for predicting none. HSE06's thermodynamic levels in two silicate glasses failed against redox potentials in melts: under 80% of pairs were in order, and changes were worse than predicting none. A melt compensates each charge and these cells don't, and the errors follow the defect's charge, by about 1 eV for each unit.", "warnings": [], "definitions": "A level is the Fermi level at which two relaxed charges are equal in energy, whatever barrier lies between them. A vertical level keeps the atoms of its first charge, and has no attraction between electron and hole. Each method's edges are its own highest filled and lowest empty levels of the same cell with nothing added. They can be tail states, and they and the film's own traps can lie on the miscoordinated atoms that a fast quench leaves. U is the level at which a charge gains an electron less that at which it loses one. It is given only at sites where every carrier is on or beside the defect, and the spin on the C changes in both steps with no bond between anions made or broken, so its mean needn't be the difference of the mean levels. A carrier counts as spread if under about half of it lies in a sphere of 15 atoms' volume. So small a cell can't hold a shallow, hydrogen-like state. A state with no unpaired electron is spin-restricted. Each method has its own state of each charge, which is the lowest that it found, except that one with a spread carrier has to be 0.7 eV lower to count, and one with a carrier trapped elsewhere 0.5 eV. Charges that weren't tried can be lower, as the film itself can trap further carriers. A bond is any contact within 0.45 Å of the covalent radii's sum that no third atom bridges at over 80°. Formation energies have the Fermi level at the method's own valence edge, and exchange atoms with graphite. They leave out what the glass itself gained, where undoing the defect shows a gain. If the C held all the change, its formal valence would be the charge. An atom's spin or share is that in its Voronoi cell.", "charges_tried": ["+3", "+2", "+1", "0", "−1", "−2", "−3"], "charges_left_out_as_too_large_for_the_cell": ["+4", "−4"], "site": "4 of 6", "place_angstrom": [6.91, 3.25, 5.79], "the_host_cells_atoms_by_number_of_bonds_in_r2scan": {"Al": {"3": 1, "4": 46, "5": 7}, "N": {"3": 2, "4": 48, "5": 4}}, "structure_before_relaxing_made_from_the_r2scan_host": {"lattice_angstrom": [[10.64, 0.032, 0.076], [0.032, 10.43, -0.013], [0.077, -0.012, 10.576]], "positions_angstrom": {"Al1": [0.08, 3.07, 1.51], "Al2": [3.07, 3.38, 2.06], "Al3": [7.61, 7.32, 9.14], "Al4": [1.9, 0.42, 2.37], "Al5": [6.91, 9.7, 7.5], "Al6": [1.07, 4.01, 9.24], "Al7": [3.05, 5.89, 10.3], "Al8": [10.5, 1.34, 9.67], "Al9": [6.31, 9.8, 10.33], "Al10": [8.02, 2.43, 0.24], "Al11": [1.27, 5.25, 1.97], "Al12": [1.9, 6.52, 4.48], "Al13": [4.07, 3.33, 9.37], "Al14": [9.0, 4.56, 8.73], "Al15": [5.57, 10.04, 2.49], "Al16": [0.2, 6.33, 6.88], "Al17": [3.34, 9.03, 0.44], "Al18": [6.84, 1.03, 5.59], "Al19": [6.19, 1.98, 8.67], "Al20": [9.83, 1.32, 5.18], "Al21": [0.32, 9.42, 4.92], "Al22": [7.14, 7.57, 1.67], "Al23": [8.48, 9.58, 3.5], "Al24": [8.55, 4.41, 5.58], "Al25": [6.03, 8.56, 4.52], "Al26": [3.07, 5.5, 7.19], "Al27": [9.64, 6.77, 3.81], "Al28": [3.93, 2.73, 6.53], "Al29": [3.9, 0.07, 8.43], "Al30": [5.58, 2.26, 0.91], "Al31": [10.1, 0.77, 2.19], "Al32": [7.27, 4.97, 2.44], "Al33": [9.98, 9.31, 7.76], "Al34": [0.58, 8.18, 1.86], "Al35": [7.62, 2.28, 3.06], "Al36": [5.61, 3.94, 4.78], "Al37": [4.65, 7.67, 8.6], "Al38": [6.13, 4.9, 7.8], "Al39": [1.31, 8.48, 9.44], "Al40": [6.55, 5.11, 10.47], "Al41": [1.56, 1.09, 7.09], "Al42": [4.76, 6.52, 5.56], "Al43": [9.36, 9.02, 0.22], "Al44": [3.12, 8.49, 3.56], "Al45": [0.72, 3.85, 6.39], "Al46": [4.42, 5.67, 2.53], "Al47": [8.21, 7.48, 5.93], "Al48": [4.45, 10.44, 5.56], "Al49": [2.36, 1.4, 10.29], "Al50": [4.65, 2.03, 3.53], "Al51": [9.65, 6.08, 0.57], "Al52": [1.67, 2.32, 4.13], "Al53": [2.36, 8.47, 6.65], "Al54": [8.63, 2.49, 7.47], "N55": [3.01, 5.25, 1.38], "N56": [9.71, 9.47, 2.03], "N57": [10.6, 0.18, 6.51], "N58": [4.95, 9.48, 0.95], "N59": [7.79, 4.22, 7.28], "N60": [4.72, 4.62, 6.38], "N61": [1.64, 5.47, 5.97], "N62": [10.68, 4.83, 8.02], "N63": [0.83, 1.36, 0.94], "N64": [3.75, 7.24, 6.98], "N65": [3.74, 6.7, 3.94], "N66": [1.8, 8.37, 4.89], "N67": [5.96, 6.11, 1.59], "N68": [8.29, 8.37, 7.62], "N69": [3.0, 1.65, 3.05], "N70": [4.53, 3.91, 3.27], "N71": [0.29, 4.58, 0.42], "N72": [9.78, 2.97, 5.95], "N73": [6.18, 9.81, 5.86], "N74": [5.14, 1.95, 5.31], "N75": [9.07, 2.22, 1.83], "N76": [2.22, 9.07, 2.0], "N77": [7.67, 8.48, 10.61], "N78": [9.43, 6.05, 5.59], "N79": [1.22, 3.64, 2.88], "N80": [6.49, 6.97, 5.33], "N81": [6.93, 3.66, 1.12], "N82": [2.08, 2.57, 5.98], "N83": [2.85, 4.7, 8.9], "N84": [5.98, 6.44, 8.87], "N85": [4.34, 1.9, 8.16], "N86": [7.38, 3.95, 4.11], "N87": [0.79, 7.99, 7.64], "N88": [1.35, 2.11, 8.81], "N89": [9.18, 2.68, 9.31], "N90": [6.01, 1.41, 2.54], "N91": [8.37, 5.76, 9.91], "N92": [7.35, 1.2, 7.38], "N93": [10.2, 10.01, 9.45], "N94": [0.72, 6.65, 3.0], "N95": [8.64, 6.3, 2.25], "N96": [5.84, 3.79, 9.25], "N97": [2.64, 10.11, 9.72], "N98": [5.47, 9.42, 8.65], "N99": [0.48, 0.73, 3.77], "N100": [3.13, 7.59, 9.82], "N101": [10.71, 7.64, 0.24], "N102": [6.7, 1.21, 10.29], "N103": [3.04, 10.24, 6.79], "N104": [3.68, 2.52, 0.43], "N105": [9.35, 8.5, 4.69], "N106": [8.22, 0.94, 4.32], "N107": [6.93, 8.87, 2.96], "N108": [4.47, 9.58, 3.95], "C109": [6.91, 3.25, 5.79]}}, "gap_in_hse06_ev": 3.6, "gap_in_r2scan_ev": 2.86, "levels": [{"charges": "+3/+2", "above_valence_edge_in_hse06_ev": -0.55, "below_conduction_edge_in_hse06_ev": 4.16, "above_valence_edge_in_r2scan_ev": -1.0, "notes_on_hse06": ["Here it lies below the valence edge, so charge +3 is at best metastable."]}, {"charges": "+2/+1", "above_valence_edge_in_hse06_ev": 1.96, "below_conduction_edge_in_hse06_ev": 1.65, "above_valence_edge_in_r2scan_ev": 1.16}, {"charges": "+1/0", "above_valence_edge_in_hse06_ev": 1.26, "below_conduction_edge_in_hse06_ev": 2.34, "above_valence_edge_in_r2scan_ev": 0.7}, {"charges": "0/−1", "above_valence_edge_in_hse06_ev": 2.18, "below_conduction_edge_in_hse06_ev": 1.42, "above_valence_edge_in_r2scan_ev": 1.55}, {"charges": "−1/−2", "above_valence_edge_in_hse06_ev": 2.35, "below_conduction_edge_in_hse06_ev": 1.26, "above_valence_edge_in_r2scan_ev": 1.81}, {"charges": "−2/−3", "above_valence_edge_in_hse06_ev": 4.1, "below_conduction_edge_in_hse06_ev": -0.5, "above_valence_edge_in_r2scan_ev": 3.45, "notes_on_hse06": ["Here it lies above the conduction edge, so charge −3 is at best metastable.", "Here a carrier lies mainly on the film's atoms beyond the defect's first neighbours at charge −3, in a trap that the film has anyway or that the defect made."]}, {"charges": "+2/0", "above_valence_edge_in_hse06_ev": 1.61, "below_conduction_edge_in_hse06_ev": 1.99, "above_valence_edge_in_r2scan_ev": 0.93}], "vertical_levels": [{"from_charge": "+3", "to_charge": "+2", "above_valence_edge_in_hse06_ev": 0.9, "below_conduction_edge_in_hse06_ev": 2.71}, {"from_charge": "+2", "to_charge": "+1", "above_valence_edge_in_hse06_ev": 3.37, "below_conduction_edge_in_hse06_ev": 0.24}, {"from_charge": "+1", "to_charge": "+2", "above_valence_edge_in_hse06_ev": -0.32, "below_conduction_edge_in_hse06_ev": 3.93, "notes_on_hse06": ["Here it lies within the valence band."]}, {"from_charge": "+1", "to_charge": "0", "above_valence_edge_in_hse06_ev": 2.83, "below_conduction_edge_in_hse06_ev": 0.77}, {"from_charge": "0", "to_charge": "+1", "above_valence_edge_in_hse06_ev": 0.17, "below_conduction_edge_in_hse06_ev": 3.43}, {"from_charge": "0", "to_charge": "−1", "above_valence_edge_in_hse06_ev": 3.56, "below_conduction_edge_in_hse06_ev": 0.04}, {"from_charge": "−1", "to_charge": "0", "above_valence_edge_in_hse06_ev": 0.7, "below_conduction_edge_in_hse06_ev": 2.91}, {"from_charge": "−1", "to_charge": "−2", "above_valence_edge_in_hse06_ev": 3.39, "below_conduction_edge_in_hse06_ev": 0.22}, {"from_charge": "−2", "to_charge": "−1", "above_valence_edge_in_hse06_ev": 1.35, "below_conduction_edge_in_hse06_ev": 2.25}], "u_by_charge_in_hse06_ev": {"+2": 2.51, "+1": -0.69, "0": 0.92, "−1": 0.17}, "gained_by_the_glass_itself_in_hse06_ev": 0.15, "gained_by_the_glass_itself_in_r2scan_ev": 0.15, "states_in_hse06": [{"charge": "+3", "unpaired_electrons": 1, "carriers": "on or beside the defect", "formation_energy_in_r2scan_ev": 2.5, "correction_included_in_hse06_ev": 1.57, "bonds_of_the_added_C": "N at 1.25, N at 1.31, Al at 2.15, Al at 2.38 Å", "atoms_with_most_spin": [{"atom": "C109", "spin": 0.28}, {"atom": "N59", "spin": 0.24, "from_the_added_atom_angstrom": 1.3, "bonds": "C at 1.31, Al at 1.89, Al at 1.93, Al at 2.26 Å"}, {"atom": "N80", "spin": 0.15, "from_the_added_atom_angstrom": 1.3, "bonds": "C at 1.25, Al at 1.88, Al at 1.94 Å"}], "other_minima": [{"uncorrected_energy_over_this_in_hse06_ev": -0.38, "unpaired_electrons": 1, "carriers": "some trapped elsewhere in the film"}], "unpaired_electrons_tried_in_either_method": [1], "starts": {"HSE06": 2, "r²SCAN": 27}, "largest_force_ev_per_angstrom": 0.013, "relaxed_positions_of_atoms_that_moved_over_0.15_angstrom": {"Al6": [1.29, 3.93, 9.23], "Al8": [10.67, 1.25, 9.85], "Al14": [9.49, 4.36, 9.31], "Al22": [6.52, 7.85, 1.44], "Al24": [8.59, 4.4, 5.37], "Al26": [2.94, 5.5, 7.29], "Al38": [5.82, 5.0, 7.79], "Al42": [4.38, 6.29, 5.52], "Al47": [8.53, 7.64, 5.97], "Al54": [9.1, 1.88, 7.54], "N57": [10.43, 0.38, 6.66], "N58": [5.11, 9.15, 0.99], "N59": [7.01, 4.99, 6.32], "N60": [4.41, 4.57, 6.45], "N71": [0.19, 4.48, 0.28], "N72": [9.66, 3.0, 6.04], "N80": [6.78, 7.15, 5.27], "N86": [7.4, 3.86, 3.98], "N89": [9.26, 2.49, 9.33], "N95": [8.84, 5.99, 2.34], "N96": [5.98, 3.77, 9.08], "N97": [2.77, 10.16, 9.81], "C109": [6.51, 5.99, 5.65]}}, {"charge": "+2", "unpaired_electrons": 0, "carriers": "on or beside the defect", "lowest_of_the_charges_tried_at_fermi_levels": "below 1.61 eV", "formation_energy_in_r2scan_ev": 1.5, "correction_included_in_hse06_ev": 0.68, "bonds_of_the_added_C": "N at 1.31, N at 1.38, Al at 1.98 Å", "other_minima": [{"uncorrected_energy_over_this_in_hse06_ev": 0.17, "unpaired_electrons": 0}, {"uncorrected_energy_over_this_in_hse06_ev": 0.91, "unpaired_electrons": 0}], "unpaired_electrons_tried_in_either_method": [0, 2], "starts": {"HSE06": 3, "r²SCAN": 36}, "largest_force_ev_per_angstrom": 0.021, "relaxed_positions_of_atoms_that_moved_over_0.15_angstrom": {"Al6": [1.31, 3.94, 9.24], "Al8": [10.67, 1.27, 9.86], "Al12": [1.71, 6.56, 4.48], "Al13": [4.22, 3.32, 9.32], "Al14": [9.5, 4.37, 9.31], "Al22": [6.52, 7.84, 1.44], "Al24": [8.62, 4.42, 5.4], "Al25": [5.9, 8.48, 4.48], "Al36": [5.82, 4.29, 4.82], "Al38": [5.9, 5.03, 7.7], "Al40": [6.62, 5.07, 10.34], "Al42": [4.24, 6.33, 5.43], "Al47": [8.57, 7.55, 6.04], "Al50": [4.71, 2.16, 3.61], "Al54": [9.1, 1.86, 7.55], "N57": [10.44, 0.37, 6.66], "N58": [5.11, 9.18, 1.01], "N59": [7.08, 5.1, 6.25], "N60": [4.47, 4.6, 6.4], "N62": [10.8, 4.75, 8.08], "N65": [3.49, 6.72, 3.82], "N71": [0.18, 4.49, 0.29], "N72": [9.67, 3.0, 6.06], "N73": [6.19, 9.65, 5.84], "N74": [5.12, 1.8, 5.36], "N78": [9.64, 6.02, 5.57], "N80": [5.98, 6.63, 4.94], "N83": [2.99, 4.7, 8.98], "N86": [7.46, 3.89, 3.95], "N89": [9.26, 2.49, 9.33], "N95": [8.76, 6.06, 2.31], "N96": [6.02, 3.78, 9.01], "N97": [2.77, 10.16, 9.81], "C109": [6.99, 6.39, 5.75]}}, {"charge": "+1", "unpaired_electrons": 1, "carriers": "on or beside the defect", "formation_energy_in_r2scan_ev": 2.66, "correction_included_in_hse06_ev": 0.28, "bonds_of_the_added_C": "N at 1.24, Al at 1.96 Å", "atoms_with_most_spin": [{"atom": "C109", "spin": 0.54}, {"atom": "N80", "spin": 0.16, "from_the_added_atom_angstrom": 1.2, "bonds": "C at 1.24, Al at 1.83, Al at 1.89 Å"}], "unpaired_electrons_tried_in_either_method": [1], "starts": {"HSE06": 2, "r²SCAN": 47}, "largest_force_ev_per_angstrom": 0.01, "relaxed_positions_of_atoms_that_moved_over_0.15_angstrom": {"Al22": [6.53, 7.88, 1.44], "Al42": [4.32, 6.32, 5.44], "Al47": [8.65, 7.59, 6.06], "N58": [5.11, 9.19, 0.99], "N65": [3.57, 6.69, 3.82], "N78": [9.61, 6.03, 5.6], "N80": [6.03, 6.8, 5.0], "N95": [8.82, 6.01, 2.32], "C109": [6.94, 6.67, 5.82]}}, {"charge": "0", "unpaired_electrons": 0, "carriers": "on or beside the defect", "lowest_of_the_charges_tried_at_fermi_levels": "above 1.61 eV and below 2.18 eV", "formation_energy_in_r2scan_ev": 3.35, "bonds_of_the_added_C": "N at 1.30, Al at 2.02, Al at 2.04, Al at 2.23 Å", "other_minima": [{"uncorrected_energy_over_this_in_hse06_ev": 0.4, "unpaired_electrons": 2}, {"uncorrected_energy_over_this_in_hse06_ev": 0.43, "unpaired_electrons": 0}, {"uncorrected_energy_over_this_in_hse06_ev": 0.84, "unpaired_electrons": 2}], "unpaired_electrons_tried_in_either_method": [0, 2], "starts": {"HSE06": 5, "r²SCAN": 53}, "largest_force_ev_per_angstrom": 0.032, "relaxed_positions_of_atoms_that_moved_over_0.15_angstrom": {"Al22": [6.53, 7.87, 1.44], "Al24": [8.37, 4.5, 5.6], "Al36": [5.65, 4.12, 4.74], "Al42": [4.66, 6.41, 5.51], "Al47": [8.44, 7.62, 5.95], "N58": [5.11, 9.17, 0.99], "N60": [4.62, 4.56, 6.47], "N80": [6.63, 7.12, 5.32], "N86": [7.38, 3.79, 4.04], "N95": [8.89, 5.96, 2.34], "C109": [6.6, 5.82, 5.24]}}, {"charge": "−1", "unpaired_electrons": 1, "carriers": "on or beside the defect", "lowest_of_the_charges_tried_at_fermi_levels": "above 2.18 eV and below 2.35 eV", "formation_energy_in_r2scan_ev": 4.91, "correction_included_in_hse06_ev": 0.06, "bonds_of_the_added_C": "N at 1.41, Al at 1.95, Al at 1.98, Al at 2.03 Å", "atoms_with_most_spin": [{"atom": "N80", "spin": 0.35, "from_the_added_atom_angstrom": 1.4, "bonds": "C at 1.41, Al at 1.90, Al at 2.01 Å"}, {"atom": "C109", "spin": 0.34}], "unpaired_electrons_tried_in_either_method": [1, 3], "starts": {"HSE06": 1, "r²SCAN": 50}, "largest_force_ev_per_angstrom": 0.013, "relaxed_positions_of_atoms_that_moved_over_0.15_angstrom": {"Al9": [6.32, 9.93, 10.23], "Al18": [6.84, 1.27, 5.5], "Al22": [6.48, 7.97, 1.35], "Al24": [8.51, 4.28, 5.65], "Al27": [9.72, 6.63, 3.81], "Al30": [5.55, 2.41, 0.96], "Al32": [7.22, 5.28, 2.42], "Al36": [5.65, 4.11, 4.7], "Al47": [8.35, 7.5, 5.88], "N58": [5.1, 9.27, 0.95], "N67": [5.88, 6.23, 1.43], "N74": [4.97, 1.82, 5.33], "N77": [7.66, 8.59, 10.5], "N80": [6.49, 5.75, 4.24], "N86": [7.28, 3.22, 4.64], "N95": [8.88, 6.0, 2.31], "N106": [8.31, 0.76, 4.24], "C109": [6.58, 6.84, 5.12]}}, {"charge": "−2", "unpaired_electrons": 0, "carriers": "on or beside the defect", "lowest_of_the_charges_tried_at_fermi_levels": "above 2.35 eV", "formation_energy_in_r2scan_ev": 6.72, "correction_included_in_hse06_ev": 0.45, "bonds_of_the_added_C": "N at 1.54, Al at 1.92, Al at 1.95, Al at 1.97 Å", "unpaired_electrons_tried_in_either_method": [0, 2], "starts": {"HSE06": 1, "r²SCAN": 49}, "largest_force_ev_per_angstrom": 0.044, "relaxed_positions_of_atoms_that_moved_over_0.15_angstrom": {"Al9": [6.33, 9.93, 10.22], "Al18": [6.83, 1.27, 5.47], "Al22": [6.49, 7.96, 1.35], "Al23": [8.54, 9.4, 3.43], "Al24": [8.31, 4.41, 5.53], "Al27": [9.74, 6.64, 3.84], "Al30": [5.56, 2.4, 0.96], "Al31": [9.99, 0.77, 2.35], "Al32": [7.25, 5.3, 2.49], "Al35": [7.62, 2.13, 3.1], "Al36": [5.7, 4.08, 4.72], "N58": [5.11, 9.26, 0.94], "N67": [5.9, 6.23, 1.49], "N74": [4.92, 1.77, 5.34], "N77": [7.68, 8.6, 10.51], "N80": [6.83, 5.54, 4.45], "N81": [6.9, 3.78, 1.2], "N86": [7.22, 3.03, 4.67], "N95": [8.92, 6.01, 2.31], "N105": [9.46, 8.4, 4.65], "N106": [8.4, 0.72, 4.15], "C109": [6.62, 6.84, 5.24]}}, {"charge": "−3", "unpaired_electrons": 1, "carriers": "some trapped elsewhere in the film", "formation_energy_in_r2scan_ev": 10.17, "correction_included_in_hse06_ev": 0.96, "bonds_of_the_added_C": "N at 1.54, Al at 1.92, Al at 1.95, Al at 1.97 Å", "atoms_with_most_spin": [{"atom": "Al7", "spin": 0.36, "from_the_added_atom_angstrom": 6.1, "bonds": "N at 1.82, N at 1.84, N at 1.93 Å"}, {"atom": "Al40", "spin": 0.15, "from_the_added_atom_angstrom": 5.5, "bonds": "N at 1.94, N at 2.00, N at 2.02, N at 2.14, N at 2.15 Å"}], "other_minima": [{"uncorrected_energy_over_this_in_hse06_ev": 0.35, "unpaired_electrons": 1}, {"uncorrected_energy_over_this_in_hse06_ev": 0.78, "unpaired_electrons": 1, "carriers": "on or beside the defect"}], "unpaired_electrons_tried_in_either_method": [1], "starts": {"HSE06": 3, "r²SCAN": 41}, "largest_force_ev_per_angstrom": 0.009, "relaxed_positions_of_atoms_that_moved_over_0.15_angstrom": {"Al7": [3.46, 5.8, 10.34], "Al9": [6.34, 9.92, 10.23], "Al18": [6.84, 1.25, 5.47], "Al22": [6.5, 7.97, 1.36], "Al23": [8.55, 9.42, 3.43], "Al24": [8.33, 4.42, 5.5], "Al27": [9.73, 6.65, 3.82], "Al32": [7.24, 5.29, 2.47], "Al35": [7.62, 2.12, 3.1], "Al36": [5.71, 4.09, 4.73], "Al39": [1.39, 8.27, 9.47], "Al40": [6.39, 5.18, 10.45], "N58": [5.11, 9.26, 0.95], "N67": [5.89, 6.26, 1.55], "N74": [4.92, 1.76, 5.35], "N80": [6.86, 5.53, 4.44], "N81": [6.85, 3.79, 1.18], "N86": [7.23, 3.02, 4.67], "N95": [8.91, 6.01, 2.31], "N105": [9.46, 8.41, 4.64], "N106": [8.38, 0.72, 4.17], "C109": [6.62, 6.83, 5.22]}}]}